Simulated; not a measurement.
{"formula": "AgFeO2", "space_group": "P6_3/mmc", "property": "lattice thermal conductivity", "of": {"temperature_K": 300}, "method": {"name": "the phonons' Boltzmann equation with three-phonon, four-phonon and isotope scattering but none by spins, and wave-like tunnelling between branches, on forces from r²SCAN+U", "program": "The DFT code, phono3py 4.13 and FourPhonon 1.3, with our own scripts for the force constants", "known_error": "In our test of r²SCAN near 300 K on 44 crystals that are bonded in three dimensions, it lay typically 13% above single crystals' measured values and 50% above polycrystals', and one in ten was off by a factor of 2. None of those was a metal or a magnet, or held hydrogen."}, "notes": ["The conductivity is a mean over directions, for the perfect lattice as it is at 0 K, whether or not that survives to this temperature.", "The force constants were fitted to the forces in 20 randomly displaced supercells, with Born charges found by perturbation theory with PBEsol+U, on the crystal as relaxed in that, with a U of 3.5 eV on Fe.", "The strongest bonds set the cubic forces' share, which says little of a loosely held atom.", "The carriers' medians are weighted by the heat that each mode carries, and that of the free path needn't be the product of the other two. These medians follow whichever modes still carry the heat, so more scattering can raise them.", "Branches are counted from the lowest at each wavevector.", "The phonons' mesh has 1,445 wavevectors, and a listed mode's share of the heat is that of all its equivalent wavevectors together. The modes nearest Γ also stand for the longer waves that the mesh misses, so their shares, and those of the lowest frequencies, depend on the mesh. The four-phonon rates are sampled at random, so the lifetime and share of a mode that is scattered mostly that way can be far off.", "Tunnelling between branches is in the conductivity, and is left out of the shares of the heat and of the medians.", "The grains' walls are taken to scatter every phonon. The values by axis within one grain include tunnelling.", "The crystal is taken as perfectly ordered, and any mixing of its elements on one kind of site, as in a solid solution, would usually lower the conductivity, and greatly if their masses differ widely.", "The heat capacity and the diffusivity too are the vibrations' alone.", "Wavevectors q are in the reciprocal axes of the conventional cell.", "The remaining notes are on the crystal's structure and ground state.", "In our tests on oxides, the gap in r²SCAN with a U missed measured ones by 0.5 eV on average, and was about as often too wide as too narrow.", "r²SCAN+U can choose the wrong magnetic order, or give one to a crystal that really has none."], "caution": "Some of these results are doubtful; see the notes after them.", "structure": {"cell": {"a": 3.043, "c": 12.448}, "sites": [["Ag", "2c", "1/3", "2/3", 0.25], ["Fe", "2a", 0, 0, 0], ["O", "4f", "1/3", "2/3", 0.0823]], "relaxed_in": "r²SCAN+U (U = 2.5 eV on Fe)", "starting_structure": "a calculated one from the Materials Project"}, "values": {"conductivity_W_per_m_K": 21, "conductivity_by_axis_W_per_m_K": {"a": 18, "b": 18, "c": 27}, "isotopically_pure_conductivity_W_per_m_K": 21, "conductivity_in_100_nm_grains_W_per_m_K": 13, "conductivity_by_axis_within_one_100_nm_grain_W_per_m_K": {"a": 12, "b": 12, "c": 14}, "frequency_below_which_heat_is_carried_in_100_nm_grains_cm-1": {"50%": 118, "90%": 273}, "percent_of_heat_by_the_lowest_three_branches_in_100_nm_grains": 22, "lattice_thermal_diffusivity_mm2_per_s": 7.7, "isochoric_heat_capacity_MJ_per_m3_K": 2.7, "heat_carriers": {"median_free_path_nm": 56, "median_speed_km_per_s": 3.6, "median_lifetime_ps": 14, "percent_of_heat_capacity_that_carries_half_the_heat": 2.3}, "frequency_below_which_heat_is_carried_cm-1": {"50%": 88, "90%": 227}, "percent_of_heat_by_frequency_cm-1": {"0 to 50": 32, "50 to 100": 23, "100 to 150": 25, "150 to 200": 7, "200 to 250": 5, "250 to 300": 4, "over 300": 5}, "percent_of_heat_by_branch": {"1": 14, "2": 12, "3": 8, "4": 7, "5": 10, "6": 11, "7 to 24": 38}, "modes_that_carry_the_most_heat": [{"branch": 4, "at": "q = (1/17, 0, 1/5)", "equivalent_wavevectors": 12, "frequency_cm-1": 48, "speed_km_per_s": 5.5, "lifetime_ps": 41, "percent_of_heat": 3.2}, {"branch": 2, "at": "q = (1/17, 0, 1/5)", "equivalent_wavevectors": 12, "frequency_cm-1": 35, "speed_km_per_s": 3.5, "lifetime_ps": 86, "percent_of_heat": 2.8}, {"branch": 1, "at": "q = (2/17, 1/17, 1/5)", "equivalent_wavevectors": 24, "frequency_cm-1": 49, "speed_km_per_s": 4.4, "lifetime_ps": 36, "percent_of_heat": 2.6}, {"branch": 1, "at": "q = (1/17, 0, 0)", "equivalent_wavevectors": 6, "frequency_cm-1": 12, "speed_km_per_s": 1.6, "lifetime_ps": 590, "percent_of_heat": 2.5}, {"branch": 2, "at": "q = (1/17, 1/17, 1/5)", "equivalent_wavevectors": 12, "frequency_cm-1": 42, "speed_km_per_s": 5.0, "lifetime_ps": 45, "percent_of_heat": 2.4}, {"branch": 5, "at": "q = (0, 0, 1/5)", "equivalent_wavevectors": 2, "frequency_cm-1": 42, "speed_km_per_s": 7.8, "lifetime_ps": 97, "percent_of_heat": 2.3}, {"branch": 2, "at": "q = (2/17, 0, 1/5)", "equivalent_wavevectors": 12, "frequency_cm-1": 44, "speed_km_per_s": 5.0, "lifetime_ps": 41, "percent_of_heat": 2.0}, {"branch": 3, "at": "q = (1/17, 0, 2/5)", "equivalent_wavevectors": 12, "frequency_cm-1": 42, "speed_km_per_s": 3.7, "lifetime_ps": 70, "percent_of_heat": 2.0}], "heat_capacity_weighted_anharmonic_linewidth_percent_of_frequency": 1.6, "cubic_forces_at_classical_thermal_displacements_percent_of_harmonic": 18, "four_phonon_percent_of_heat_carrying_phonons_scattering": 16, "tunnelling_percent_of_conductivity": 1}, "ground_state": {"method": "r²SCAN+U", "program": "dft", "energy_above_hull_meV_per_atom": 0, "magnetic_order": "antiferromagnetic"}, "notes_on_the_results": {"notes": ["The forces are those of the antiferromagnetic state that was calculated, at 0 K. Its spins then have less symmetry than the crystal, so the fit averages the force constants over their domains, and misses the harmonic forces by 3.1%. Heat that the spins carry is left out, and so is their scattering of phonons. That scattering would lower the lattice's part, above all where the spins are disordered. In our test at 300 K, MnF₂, MnO and MnTe, and NiO and Fe₂O₃ with a U, came out at 0.7 to 1.4 times their measured conductivities, but Cr₂O₃ at 3.4 times.", "The conductivity would be 36% higher without four-phonon scattering, and 1% lower in the relaxation-time approximation. The rise without four-phonon scattering is more than those collisions' share suggests, partly since it rests on modes with little other scattering, which are sampled coarsely.", "Our own correction for the longest sound waves, which phono3py's mesh samples poorly, gives 6% of the conductivity.", "By the fitted force constants, the lowest optical mode at Γ is 34 cm⁻¹, moving the atoms mostly perpendicular to c, with 65% of its kinetic energy on Fe and 35% on O; and the lowest mode of the waves that double the cell, at A, is 18 cm⁻¹, moving the atoms mostly perpendicular to c, with 43% of its kinetic energy on Ag, 37% on Fe and 21% on O. Under 40 cm⁻¹ the fit can be off by tens of cm⁻¹, and can hide a weak instability. A mode can be low because its atoms are heavy, so these shares needn't show which atom is held most loosely.", "A separate calculation of its harmonic spectrum, by frozen waves, found no imaginary mode at its own wavevectors.", "The remaining notes are on the crystal's structure and ground state.", "In its magnetic order, a distortion strains the crystal by up to 0.2%, which is averaged out in the structure that is given."]}, "run_times": {"this_property": ["Drawing of randomly displaced supercells: 1 s on 4 vCPUs (AMD EPYC).", "r²SCAN+U single point, 24 runs (spin-polarised): from 52 s (96 atoms, 2×2×2 k-mesh) to 3.1 min (160 atoms, 2×2×2 k-mesh) on 16 vCPUs, summing to 51 min.", "PBEsol+U single point (32 atoms, 24 k-points, spin-polarised): 43 s on 4 vCPUs (AMD EPYC).", "PBEsol+U single point (32 atoms, 108 k-points, spin-polarised): 21 s on 16 vCPUs (AMD EPYC).", "PBEsol+U relaxation (32 atoms, 24 k-points, spin-polarised, 5 steps): 18 s on 16 vCPUs (AMD EPYC).", "PBEsol+U single point with band energies, 2 runs (32 atoms, 108 k-points, spin-polarised): 30 s (bands at 18 k-points) and 40 s (bands at 58 k-points) on 16 vCPUs (AMD EPYC).", "PBEsol+U DFPT permittivity and Born charges with their ground state (32 atoms, 72 k-points, further k-points of its own for the field's response, spin-polarised): 3.5 min on 16 vCPUs (AMD EPYC).", "phono3py and FourPhonon, phonon Boltzmann transport with three-phonon scattering and randomly sampled four-phonon processes, after a fit of force constants to given forces (8 atoms, 1,445 three-phonon q-points): 7.2 min on 16 vCPUs (AMD EPYC).", "Together these used 17 vCPU-hours."]}}